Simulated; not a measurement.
{"material": "amorphous Be₂Nb₂O₇ on Si", "family": "amorphous insulators on silicon, germanium and other cubic channels", "design": {"channel": "Si", "host": "Nb", "guest": "Be", "share": 0.5, "nitrogen": 0}, "what": "one periodic stack of amorphous Be₂Nb₂O₇ and Si(001), with two interfaces", "formula": "Be22Nb22O93Si88", "method": "A stack is periodic, with two abrupt interfaces on Si(001), and has no native oxide, interlayer, hydrogen or fixed charge. The insulator has just enough extra anions to take the electrons of the faces' cut bonds. The insulator was melted and quenched between the faces by the learned potential PET-MAD, with every mass set to 25 u, under restraints that keep the channel whole, its back bonds free of anions, the anions apart and the film unpolarised. Then r²SCAN relaxed it for up to about eight steps at one k-point, with the channel's inner planes held, and lined up the two sides by the potentials at their atoms. The insulator's edges are medians over 6 cells of the glass alone, which PET-MAD quenched and r²SCAN relaxed. They are from PBE0 with 1/ε∞ of exact exchange, in one snapshot of PET-MAD's zero-point and 300 K vibrations. The channel's edges are HSE06's at r²SCAN's lattice, with the valence edge raised as spin–orbit coupling raises r²SCAN's. The code is our DFT code, but for the channel's lattice and spin–orbit shift and the glass's ε∞, which are VASP's.", "check_against_measurements": {"summary": "This method failed its check, against internal photoemission from one group on 12 channels and photoemission from seven groups on silicon. Between channels, a change in the insulator's conduction edge over the channel's valence edge was 0.68 eV off (root mean square), where 0.5 was allowed and predicting no change gives 0.70. A change of insulator was 0.69 eV off for electrons, against 0.64, and 0.87 for holes, against 0.92. Without silica, both were about twice as far off as predicting no change. Against internal photoemission, the conduction edges of insulators other than silica lay 0.5 eV too low on silicon, on average, and 0.5 eV too high on germanium. Barriers for holes were 0.7 eV too high on average, and Al₂O₃'s and HfO₂'s on silicon 0.9 to 2.3 eV too high. Nine of the alloy channels weren't compared, SiGe among them. The channel's gap, which the barrier for electrons subtracts, is unchecked, as are the density, the permittivity and the bonds.", "properties": {}}, "caveats": ["The potential feels no long-range field, and it sets where the ions near the interface end up, and so the interface's dipole. Melting eight pairs again in r²SCAN moved their mean barriers by up to 0.7 eV, and the standard errors leave that out.", "A stack has a gap if r²SCAN gives it over 0.3 eV at its one k-point. The others are averaged in, and the mean is unsound if they are the majority.", "By our own rule, a cell is partly crystallised if its cations' strongest Bragg peak is over half a perfect crystal's. Glassy ones have 0.15 to 0.4 of it, and some lie between.", "The hybrid's gaps of these glasses can miss those of real films by about 2 eV either way. Silica's is 9.9 eV against a measured 8.9 (Afanas'ev and Stesmans, 2000)."], "this_stack": {"electron_barrier_ev": null, "hole_barrier_ev": null, "r2scan_gap_at_one_k_point_ev": 0.03}, "mean_of_all_stacks": {"electron_barrier_ev": null, "hole_barrier_ev": null, "percent_with_a_gap": 30.0}, "partly_crystallised": false, "strongest_bragg_peak_of_the_cations": 0.182, "mean_atom_of_the_channel_faces": {"bonds_to_insulator_anions": 2.0, "bonds_to_insulator_cations": 0.0, "bonds_along_the_face": 0.0, "share_with_under_four_bonds": 0.0}, "largest_force_left_ev_angstrom": 0.089, "quench_ps": 14.4, "structure_from_learned_potential": {"lattice_angstrom": [[10.88, 0.0, 0.0], [0.0, 10.88, 0.0], [0.0, 0.0, 32.516]], "sites_fractional": [["Si", 0.0158, 0.0299, 0.4221], ["Si", 0.2231, 0.2342, 0.4148], ["Si", 0.9817, 0.4662, 0.4218], ["Si", 0.2652, 0.783, 0.424], ["Si", 0.4963, 0.9663, 0.4223], ["Si", 0.7573, 0.2775, 0.4188], ["Si", 0.5282, 0.5226, 0.4186], ["Si", 0.7268, 0.736, 0.4173], ["Si", 0.1154, 0.3706, 0.3734], ["Si", 0.3824, 0.1211, 0.3814], ["Si", 0.1235, 0.8823, 0.3796], ["Si", 0.3671, 0.6268, 0.3821], ["Si", 0.6249, 0.3817, 0.3739], ["Si", 0.8656, 0.1248, 0.3798], ["Si", 0.6191, 0.8669, 0.3728], ["Si", 0.8799, 0.6238, 0.381], ["Si", 0.991, 0.2442, 0.334], ["Si", 0.253, 0.0026, 0.3364], ["Si", 0.0012, 0.7511, 0.3375], ["Si", 0.2487, 0.5005, 0.3365], ["Si", 0.4981, 0.2481, 0.336], ["Si", 0.7476, 0.9985, 0.3355], ["Si", 0.4912, 0.7423, 0.3344], ["Si", 0.7562, 0.5053, 0.3348], ["Si", 0.125, 0.125, 0.2928], ["Si", 0.375, 0.375, 0.2928], ["Si", 0.125, 0.625, 0.2928], ["Si", 0.375, 0.875, 0.2928], ["Si", 0.625, 0.125, 0.2928], ["Si", 0.875, 0.375, 0.2928], ["Si", 0.625, 0.625, 0.2928], ["Si", 0.875, 0.875, 0.2928], ["Si", 0.0, 0.0, 0.2509], ["Si", 0.25, 0.25, 0.2509], ["Si", 0.0, 0.5, 0.2509], ["Si", 0.25, 0.75, 0.2509], ["Si", 0.5, 0.0, 0.2509], ["Si", 0.75, 0.25, 0.2509], ["Si", 0.5, 0.5, 0.2509], ["Si", 0.75, 0.75, 0.2509], ["Si", 0.125, 0.375, 0.2091], ["Si", 0.375, 0.125, 0.2091], ["Si", 0.125, 0.875, 0.2091], ["Si", 0.375, 0.625, 0.2091], ["Si", 0.625, 0.375, 0.2091], ["Si", 0.875, 0.125, 0.2091], ["Si", 0.625, 0.875, 0.2091], ["Si", 0.875, 0.625, 0.2091], ["Si", 0.0, 0.25, 0.1673], ["Si", 0.25, 0.0, 0.1673], ["Si", 0.0, 0.75, 0.1673], ["Si", 0.25, 0.5, 0.1673], ["Si", 0.5, 0.25, 0.1673], ["Si", 0.75, 0.0, 0.1673], ["Si", 0.5, 0.75, 0.1673], ["Si", 0.75, 0.5, 0.1673], ["Si", 0.125, 0.125, 0.1255], ["Si", 0.375, 0.375, 0.1255], ["Si", 0.125, 0.625, 0.1255], ["Si", 0.375, 0.875, 0.1255], ["Si", 0.625, 0.125, 0.1255], ["Si", 0.875, 0.375, 0.1255], ["Si", 0.625, 0.625, 0.1255], ["Si", 0.875, 0.875, 0.1255], ["Si", 0.9916, 0.0054, 0.085], ["Si", 0.2562, 0.2452, 0.0853], ["Si", 0.0015, 0.5, 0.0845], ["Si", 0.2537, 0.7465, 0.0828], ["Si", 0.5, 0.0003, 0.0819], ["Si", 0.7459, 0.254, 0.0821], ["Si", 0.5007, 0.502, 0.082], ["Si", 0.7463, 0.7541, 0.0852], ["Si", 0.1308, 0.3708, 0.0464], ["Si", 0.3806, 0.13, 0.0396], ["Si", 0.1229, 0.8798, 0.0476], ["Si", 0.3728, 0.6201, 0.0373], ["Si", 0.6351, 0.3879, 0.0385], ["Si", 0.8645, 0.1245, 0.0403], ["Si", 0.6242, 0.8734, 0.0403], ["Si", 0.8762, 0.6317, 0.0466], ["Si", 0.0197, 0.2323, 0.0067], ["Si", 0.218, 0.0249, 0.0064], ["Si", 0.9821, 0.7749, 0.0068], ["Si", 0.2612, 0.4664, 0.9987], ["Si", 0.4883, 0.2809, 0.9995], ["Si", 0.7675, 0.9749, 0.9965], ["Si", 0.5289, 0.722, 0.9989], ["Si", 0.7557, 0.5347, 0.9968], ["O", 0.0755, 0.7736, 0.7428], ["O", 0.9048, 0.0223, 0.7994], ["Be", 0.9099, 0.6415, 0.9342], ["O", 0.3211, 0.9501, 0.6777], ["Nb", 0.8559, 0.239, 0.8526], ["Be", 0.1306, 0.2168, 0.854], ["O", 0.1249, 0.1297, 0.4314], ["O", 0.806, 0.7371, 0.9174], ["O", 0.6273, 0.629, 0.4315], ["O", 0.035, 0.0848, 0.5466], ["Be", 0.7808, 0.9255, 0.6223], ["Nb", 0.4922, 0.6695, 0.6703], ["Be", 0.1159, 0.4933, 0.5031], ["O", 0.0012, 0.1411, 0.8577], ["O", 0.8469, 0.5244, 0.9574], ["Nb", 0.1004, 0.7484, 0.7943], ["O", 0.4534, 0.563, 0.7821], ["Nb", 0.7676, 0.8855, 0.8966], ["Nb", 0.095, 0.1658, 0.686], ["Be", 0.6226, 0.0262, 0.629], ["O", 0.9095, 0.9372, 0.876], ["Nb", 0.2867, 0.9732, 0.8229], ["O", 0.327, 0.9065, 0.8757], ["Be", 0.9905, 0.0001, 0.8402], ["Be", 0.7651, 0.7154, 0.6705], ["Be", 0.5903, 0.9414, 0.8316], ["O", 0.9752, 0.3073, 0.9664], ["Nb", 0.7651, 0.4233, 0.6467], ["O", 0.74, 0.1724, 0.8836], ["O", 0.6531, 0.9199, 0.5999], ["O", 0.2458, 0.1253, 0.8414], ["O", 0.5093, 0.4468, 0.462], ["O", 0.5105, 0.3062, 0.8047], ["Be", 0.2641, 0.5508, 0.5393], ["O", 0.0416, 0.4922, 0.4656], ["O", 0.3803, 0.8759, 0.4347], ["O", 0.5466, 0.9713, 0.7212], ["O", 0.6343, 0.7666, 0.6854], ["Be", 0.3046, 0.3297, 0.4937], ["O", 0.6038, 0.3789, 0.6264], ["O", 0.1134, 0.9231, 0.8227], ["O", 0.7058, 0.8255, 0.8366], ["O", 0.618, 0.473, 0.5366], ["Nb", 0.0012, 0.9081, 0.6404], ["O", 0.7563, 0.9457, 0.5229], ["O", 0.4802, 0.7786, 0.9554], ["Nb", 0.2149, 0.422, 0.8056], ["Nb", 0.6236, 0.2058, 0.7748], ["Be", 0.0719, 0.1483, 0.5863], ["O", 0.4455, 0.0212, 0.9385], ["O", 0.8513, 0.8139, 0.6525], ["O", 0.5751, 0.6194, 0.6191], ["O", 0.4783, 0.2142, 0.8795], ["Nb", 0.3976, 0.0527, 0.7146], ["Be", 0.752, 0.1516, 0.6833], ["O", 0.6827, 0.2552, 0.4634], ["Nb", 0.5106, 0.2564, 0.6], ["O", 0.1195, 0.129, 0.9919], ["Nb", 0.7768, 0.7434, 0.7918], ["O", 0.7248, 0.993, 0.9479], ["O", 0.9346, 0.7511, 0.8147], ["O", 0.1447, 0.6094, 0.5283], ["Be", 0.6975, 0.9196, 0.4779], ["O", 0.3518, 0.3074, 0.5905], ["O", 0.3296, 0.3989, 0.8456], ["O", 0.8944, 0.4115, 0.6111], ["O", 0.4042, 0.7411, 0.722], ["O", 0.6079, 0.7585, 0.5413], ["Nb", 0.5739, 0.3303, 0.5011], ["O", 0.0313, 0.822, 0.5239], ["O", 0.3859, 0.5996, 0.5532], ["O", 0.8934, 0.376, 0.8822], ["O", 0.0721, 0.0815, 0.6299], ["O", 0.4639, 0.5103, 0.696], ["O", 0.6102, 0.7635, 0.7643], ["O", 0.6071, 0.232, 0.5543], ["O", 0.5841, 0.9884, 0.4614], ["O", 0.2303, 0.408, 0.5272], ["Be", 0.2748, 0.8404, 0.6528], ["O", 0.239, 0.9409, 0.9658], ["O", 0.467, 0.8903, 0.8122], ["Nb", 0.9408, 0.9598, 0.5247], ["O", 0.0245, 0.5795, 0.9063], ["O", 0.8819, 0.8792, 0.993], ["O", 0.0495, 0.3134, 0.6648], ["O", 0.2797, 0.7748, 0.8012], ["O", 0.3665, 0.7359, 0.6425], ["O", 0.2996, 0.3789, 0.7563], ["O", 0.7659, 0.8162, 0.4561], ["Be", 0.7398, 0.4384, 0.7819], ["O", 0.7454, 0.0472, 0.6527], ["Nb", 0.0266, 0.4098, 0.9219], ["O", 0.2579, 0.1779, 0.6968], ["Nb", 0.5499, 0.6144, 0.5613], ["O", 0.3205, 0.0215, 0.7643], ["O", 0.6058, 0.9668, 0.88], ["O", 0.1342, 0.5748, 0.8031], ["Nb", 0.4385, 0.7392, 0.7766], ["O", 0.2418, 0.7193, 0.9279], ["O", 0.783, 0.2885, 0.6786], ["Be", 0.4354, 0.303, 0.8459], ["O", 0.7766, 0.5732, 0.6736], ["O", 0.7712, 0.3033, 0.8023], ["O", 0.6228, 0.0695, 0.8053], ["O", 0.7961, 0.8651, 0.7434], ["O", 0.9581, 0.0001, 0.4676], ["O", 0.4227, 0.2625, 0.5063], ["O", 0.1687, 0.5013, 0.9603], ["Nb", 0.4691, 0.4206, 0.746], ["Be", 0.6434, 0.8591, 0.7258], ["Be", 0.1246, 0.7299, 0.5044], ["Nb", 0.893, 0.0282, 0.7445], ["O", 0.8683, 0.3704, 0.4316], ["O", 0.4972, 0.222, 0.731], ["O", 0.753, 0.1249, 0.7322], ["O", 0.1034, 0.2883, 0.5867], ["O", 0.0205, 0.7081, 0.9645], ["O", 0.5137, 0.1167, 0.6326], ["O", 0.7671, 0.5732, 0.7917], ["O", 0.0084, 0.1655, 0.7374], ["O", 0.1421, 0.8224, 0.6362], ["O", 0.9036, 0.9372, 0.5924], ["Be", 0.6687, 0.8825, 0.555], ["O", 0.3743, 0.3727, 0.9848], ["O", 0.6373, 0.6249, 0.9868], ["O", 0.2592, 0.3224, 0.4518], ["O", 0.1318, 0.314, 0.8943], ["O", 0.6445, 0.4029, 0.7486], ["O", 0.5711, 0.2255, 0.9622], ["O", 0.0972, 0.3104, 0.8158], ["Be", 0.2262, 0.3305, 0.5693], ["Nb", 0.5611, 0.1148, 0.9149], ["Be", 0.0198, 0.348, 0.6196], ["O", 0.9981, 0.9834, 0.6948], ["Nb", 0.3405, 0.8543, 0.9298], ["Be", 0.128, 0.6377, 0.939], ["O", 0.1974, 0.7464, 0.4653]]}, "structure_after_r2scan": {"lattice_angstrom": [[10.88, 0.0, 0.0], [0.0, 10.88, 0.0], [0.0, 0.0, 32.516]], "sites_fractional": [["Si", 0.0208, 0.0324, 0.4195], ["Si", 0.2266, 0.2359, 0.4131], ["Si", 0.9856, 0.4675, 0.4206], ["Si", 0.2688, 0.7835, 0.422], ["Si", 0.4988, 0.9666, 0.4208], ["Si", 0.762, 0.2801, 0.4163], ["Si", 0.5313, 0.5237, 0.4165], ["Si", 0.7291, 0.7359, 0.4157], ["Si", 0.1176, 0.372, 0.3722], ["Si", 0.3857, 0.1221, 0.3809], ["Si", 0.1261, 0.8827, 0.3786], ["Si", 0.3686, 0.6261, 0.3815], ["Si", 0.6268, 0.3826, 0.3726], ["Si", 0.8674, 0.125, 0.3788], ["Si", 0.621, 0.867, 0.3716], ["Si", 0.8835, 0.6249, 0.3805], ["Si", 0.9921, 0.2452, 0.3336], ["Si", 0.2548, 0.0039, 0.3361], ["Si", 0.0028, 0.7521, 0.3367], ["Si", 0.25, 0.5014, 0.3357], ["Si", 0.4994, 0.2487, 0.3354], ["Si", 0.7486, 0.999, 0.3348], ["Si", 0.4917, 0.7423, 0.3341], ["Si", 0.7586, 0.5071, 0.3344], ["Si", 0.125, 0.125, 0.2928], ["Si", 0.375, 0.375, 0.2928], ["Si", 0.125, 0.625, 0.2928], ["Si", 0.375, 0.875, 0.2928], ["Si", 0.625, 0.125, 0.2928], ["Si", 0.875, 0.375, 0.2928], ["Si", 0.625, 0.625, 0.2928], ["Si", 0.875, 0.875, 0.2928], ["Si", 0.0, 0.0, 0.2509], ["Si", 0.25, 0.25, 0.2509], ["Si", 0.0, 0.5, 0.2509], ["Si", 0.25, 0.75, 0.2509], ["Si", 0.5, 0.0, 0.2509], ["Si", 0.75, 0.25, 0.2509], ["Si", 0.5, 0.5, 0.2509], ["Si", 0.75, 0.75, 0.2509], ["Si", 0.125, 0.375, 0.2091], ["Si", 0.375, 0.125, 0.2091], ["Si", 0.125, 0.875, 0.2091], ["Si", 0.375, 0.625, 0.2091], ["Si", 0.625, 0.375, 0.2091], ["Si", 0.875, 0.125, 0.2091], ["Si", 0.625, 0.875, 0.2091], ["Si", 0.875, 0.625, 0.2091], ["Si", 0.0, 0.25, 0.1673], ["Si", 0.25, 0.0, 0.1673], ["Si", 0.0, 0.75, 0.1673], ["Si", 0.25, 0.5, 0.1673], ["Si", 0.5, 0.25, 0.1673], ["Si", 0.75, 0.0, 0.1673], ["Si", 0.5, 0.75, 0.1673], ["Si", 0.75, 0.5, 0.1673], ["Si", 0.125, 0.125, 0.1255], ["Si", 0.375, 0.375, 0.1255], ["Si", 0.125, 0.625, 0.1255], ["Si", 0.375, 0.875, 0.1255], ["Si", 0.625, 0.125, 0.1255], ["Si", 0.875, 0.375, 0.1255], ["Si", 0.625, 0.625, 0.1255], ["Si", 0.875, 0.875, 0.1255], ["Si", 0.9939, 0.0025, 0.0843], ["Si", 0.2559, 0.2448, 0.0849], ["Si", 0.0019, 0.4995, 0.0842], ["Si", 0.2538, 0.7454, 0.0828], ["Si", 0.5017, 0.9986, 0.082], ["Si", 0.7478, 0.2518, 0.0817], ["Si", 0.5021, 0.4996, 0.0819], ["Si", 0.7473, 0.7532, 0.085], ["Si", 0.1304, 0.3704, 0.0452], ["Si", 0.3804, 0.126, 0.0397], ["Si", 0.1233, 0.8749, 0.0459], ["Si", 0.3722, 0.6175, 0.0374], ["Si", 0.6348, 0.3839, 0.0379], ["Si", 0.8671, 0.1229, 0.039], ["Si", 0.6256, 0.8723, 0.0393], ["Si", 0.8747, 0.6291, 0.0458], ["Si", 0.0239, 0.2291, 0.0054], ["Si", 0.2201, 0.0212, 0.0058], ["Si", 0.9818, 0.7689, 0.0056], ["Si", 0.2671, 0.4605, 0.9981], ["Si", 0.4893, 0.2737, 0.9996], ["Si", 0.7726, 0.9703, 0.9958], ["Si", 0.5272, 0.7199, 0.9994], ["Si", 0.7509, 0.5333, 0.9968], ["O", 0.1088, 0.7653, 0.733], ["O", 0.9176, 0.0202, 0.7965], ["Be", 0.9096, 0.6274, 0.9339], ["O", 0.3372, 0.9388, 0.6734], ["Nb", 0.8758, 0.2229, 0.8501], ["Be", 0.1527, 0.2068, 0.8508], ["O", 0.1283, 0.1326, 0.4299], ["O", 0.8138, 0.7325, 0.9147], ["O", 0.6293, 0.63, 0.4304], ["O", 0.0462, 0.0877, 0.5431], ["Be", 0.7935, 0.9266, 0.6192], ["Nb", 0.5064, 0.6628, 0.6665], ["Be", 0.1234, 0.4959, 0.5015], ["O", 0.0249, 0.129, 0.8537], ["O", 0.8368, 0.5194, 0.9566], ["Nb", 0.12, 0.7408, 0.7851], ["O", 0.467, 0.5555, 0.7786], ["Nb", 0.7836, 0.883, 0.8951], ["Nb", 0.1118, 0.159, 0.6832], ["Be", 0.635, 0.0258, 0.6264], ["O", 0.9271, 0.9249, 0.8719], ["Nb", 0.3052, 0.9599, 0.8199], ["O", 0.3308, 0.8878, 0.8719], ["Be", 0.0084, 0.9888, 0.8362], ["Be", 0.7808, 0.714, 0.6661], ["Be", 0.6069, 0.9312, 0.8298], ["O", 0.9854, 0.3016, 0.9631], ["Nb", 0.7854, 0.4217, 0.6439], ["O", 0.7638, 0.1521, 0.8816], ["O", 0.6653, 0.9197, 0.5971], ["O", 0.2674, 0.1141, 0.8377], ["O", 0.5099, 0.4466, 0.4599], ["O", 0.522, 0.2903, 0.8008], ["Be", 0.2736, 0.5562, 0.5368], ["O", 0.0467, 0.4944, 0.4644], ["O", 0.3832, 0.8767, 0.4331], ["O", 0.5657, 0.9642, 0.716], ["O", 0.6507, 0.761, 0.6807], ["Be", 0.3137, 0.334, 0.4908], ["O", 0.6265, 0.3773, 0.6223], ["O", 0.1295, 0.915, 0.8156], ["O", 0.7235, 0.8159, 0.834], ["O", 0.6254, 0.471, 0.5332], ["Nb", 0.0159, 0.9077, 0.6357], ["O", 0.7645, 0.95, 0.5203], ["O", 0.4753, 0.7757, 0.9557], ["Nb", 0.2367, 0.4163, 0.8019], ["Nb", 0.6399, 0.1953, 0.7723], ["Be", 0.0879, 0.1486, 0.5826], ["O", 0.4488, 0.0144, 0.9304], ["O", 0.8646, 0.814, 0.6476], ["O", 0.5921, 0.6185, 0.6138], ["O", 0.5055, 0.2109, 0.8768], ["Nb", 0.4146, 0.042, 0.7101], ["Be", 0.7672, 0.1506, 0.6805], ["O", 0.6859, 0.2537, 0.4603], ["Nb", 0.5253, 0.2573, 0.5978], ["O", 0.1232, 0.1257, 0.9903], ["Nb", 0.7851, 0.732, 0.789], ["O", 0.7309, 0.9912, 0.9465], ["O", 0.9509, 0.7522, 0.801], ["O", 0.1517, 0.612, 0.5268], ["Be", 0.7031, 0.922, 0.4756], ["O", 0.3691, 0.3148, 0.5876], ["O", 0.3504, 0.393, 0.8422], ["O", 0.9146, 0.4087, 0.6084], ["O", 0.4246, 0.7352, 0.7181], ["O", 0.6219, 0.7597, 0.5371], ["Nb", 0.5783, 0.3299, 0.4979], ["O", 0.037, 0.8247, 0.5212], ["O", 0.3964, 0.6055, 0.5495], ["O", 0.9145, 0.3588, 0.8792], ["O", 0.0882, 0.0797, 0.6257], ["O", 0.4854, 0.5032, 0.692], ["O", 0.6294, 0.7555, 0.7591], ["O", 0.6133, 0.2282, 0.5513], ["O", 0.5873, 0.9891, 0.4599], ["O", 0.2418, 0.4128, 0.5246], ["Be", 0.2877, 0.8293, 0.6488], ["O", 0.2453, 0.9415, 0.964], ["O", 0.4848, 0.8785, 0.8101], ["Nb", 0.9489, 0.964, 0.5219], ["O", 0.0263, 0.5666, 0.9055], ["O", 0.8859, 0.8744, 0.989], ["O", 0.0694, 0.3079, 0.6621], ["O", 0.2966, 0.7699, 0.7946], ["O", 0.3748, 0.7211, 0.639], ["O", 0.3173, 0.3705, 0.7523], ["O", 0.7703, 0.8175, 0.4541], ["Be", 0.7533, 0.4271, 0.7824], ["O", 0.7593, 0.0484, 0.649], ["Nb", 0.0489, 0.3972, 0.9196], ["O", 0.2756, 0.168, 0.6929], ["Nb", 0.5615, 0.6162, 0.5572], ["O", 0.3424, 0.0097, 0.76], ["O", 0.6222, 0.9572, 0.8775], ["O", 0.1528, 0.5687, 0.796], ["Nb", 0.4557, 0.7275, 0.7728], ["O", 0.2376, 0.7151, 0.9261], ["O", 0.8021, 0.2869, 0.6761], ["Be", 0.4544, 0.295, 0.8436], ["O", 0.7985, 0.5727, 0.6696], ["O", 0.7852, 0.2916, 0.8011], ["O", 0.6413, 0.0569, 0.8018], ["O", 0.8116, 0.8618, 0.7386], ["O", 0.9623, 0.0011, 0.4649], ["O", 0.4279, 0.2609, 0.5034], ["O", 0.1788, 0.4932, 0.9577], ["Nb", 0.4871, 0.4059, 0.7407], ["Be", 0.6606, 0.8517, 0.7208], ["Be", 0.1296, 0.7312, 0.5025], ["Nb", 0.9065, 0.0198, 0.7416], ["O", 0.8716, 0.3727, 0.4304], ["O", 0.5178, 0.2122, 0.7263], ["O", 0.7706, 0.1207, 0.7288], ["O", 0.1221, 0.2874, 0.584], ["O", 0.0204, 0.6958, 0.9641], ["O", 0.5263, 0.1165, 0.6303], ["O", 0.7789, 0.5624, 0.7931], ["O", 0.0275, 0.1558, 0.7344], ["O", 0.1556, 0.8207, 0.6302], ["O", 0.9144, 0.9415, 0.5888], ["Be", 0.6799, 0.8831, 0.5522], ["O", 0.3777, 0.3661, 0.983], ["O", 0.6332, 0.6229, 0.9855], ["O", 0.2639, 0.3262, 0.4495], ["O", 0.154, 0.3018, 0.8915], ["O", 0.6615, 0.396, 0.7477], ["O", 0.5701, 0.2128, 0.9622], ["O", 0.1223, 0.3025, 0.8124], ["Be", 0.243, 0.3344, 0.5665], ["Nb", 0.5746, 0.1062, 0.9143], ["Be", 0.039, 0.3449, 0.6173], ["O", 0.0111, 0.9805, 0.6901], ["Nb", 0.3392, 0.8472, 0.9285], ["Be", 0.1272, 0.6296, 0.9383], ["O", 0.202, 0.7462, 0.4635]]}, "definitions": "The barrier for holes is the channel's valence edge less the insulator's, and that for electrons is the insulator's conduction edge less the channel's. By our own rule, the glass's valence edge passes over one filled level for every 20 anions, which in oxides usually puts it 0.2 to 0.7 eV under the highest, and with nitrogen can put it further. Its conduction edge passes over up to as many empty levels that are spread over fewer than ten atoms.", "notes_on_the_results": {"why_null": "Most of this design's stacks have no gap, so charge can cross their interfaces and pin the line-up. The mean barriers are left null, as are those of each stack with no gap."}, "run_times": ["r²SCAN and HSE06 on the channel's crystal in our DFT code (8 atoms): 26 s on 16 vCPUs (Intel Xeon).", "melt, quench and vibrations of the glass with PET-MAD, 6 runs (110 atoms): 2,568 to 3,094 s each on 4 vCPUs (AMD EPYC).", "r²SCAN relaxation of the glass in our DFT code, 6 runs (110 atoms): 156 to 408 s each on 16 vCPUs (AMD EPYC, Intel Xeon).", "levels of the glass in our DFT code, once with HSE06 and twice with dielectric-dependent PBE0, 6 runs (110 atoms): 236 to 438 s each on 16 vCPUs (AMD EPYC, Intel Xeon).", "melt and quench of the insulator on the channel with PET-MAD, 10 runs (225 atoms): 705 to 1,757 s each on 16 vCPUs (AMD EPYC, Intel Xeon).", "r²SCAN relaxation of the stack in our DFT code, 10 runs (225 atoms): 147 to 414 s each on 16 vCPUs (AMD EPYC, Intel Xeon)."]}